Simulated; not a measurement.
{"formula": "Y2PdAg", "space_group": "P4/mmm", "property": "plasma frequency and Fermi velocity", "method": {"name": "r²SCAN", "program": "The DFT code and BoltzTraP2 26.3.1", "known_error": "In our tests on 28 metals, its plasma frequencies missed the measured ones by 13% in the median and were mostly too high, most of all in the magnets Fe and FeSn, at 1.7 and 2.6 times the measured."}, "notes": ["BoltzTraP2 interpolated the bands from 500 irreducible k-points. The sums over the Fermi surface are at 300 K, without spin–orbit coupling. The plasma frequency is Drude's, unscreened. All electrons are taken to have one mean free path λ, which isn't calculated. Correlations that make electrons heavier are left out."], "values": {"plasma_frequency_eV": 5.77, "rms_fermi_velocity_1e5_m_per_s": 6.31, "resistivity_times_mean_free_path_1e-16_ohm_m2": 9.66, "lowest_plasma_frequency_eV": 5.69, "highest_plasma_frequency_eV": 5.81, "resistivity_times_mean_free_path_along_best_axis_1e-16_ohm_m2": 9.5, "resistivity_times_mean_free_path_along_worst_axis_1e-16_ohm_m2": 9.99}, "structure": {"cell": {"a": 3.553, "c": 7.164}, "sites": [["Y", "2g", 0, 0, 0.2388], ["Pd", "1c", 0.5, 0.5, 0], ["Ag", "1d", 0.5, 0.5, 0.5]], "relaxed_in": "r²SCAN", "starting_structure": "a calculated one from the Alexandria database"}, "ground_state": {"method": "r²SCAN", "program": "dft", "energy_above_hull_meV_per_atom": 22, "magnetic_order": "none"}, "notes_on_the_results": {"notes": ["The plasma frequency is 5.81 eV in the ab plane and 5.69 along c, with a root mean square of 5.77. On their own k-mesh, these sums have 0.72 states per eV and atom at the Fermi level.", "The resistivity times λ is 9.50 × 10⁻¹⁶ Ω m² in the ab plane and 9.99 along c, with a harmonic mean of 9.66."]}, "run_times": {"this_property": ["r²SCAN single point with band energies, 5 runs (4 atoms, 486 k-points): from 10 s (bands at 90 k-points) to 18 s (bands at 320 k-points) on 4 vCPUs (AMD EPYC), summing to 68 s.", "BoltzTraP2, band interpolation and Boltzmann transport, 3 runs (4 atoms, 4 bands): from 10 s (90 irreducible k-points) to 11 s (216 irreducible k-points) on 4 vCPUs (AMD EPYC), summing to 31 s.", "Together these used 6.6 vCPU-minutes."]}}